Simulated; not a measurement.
{"formula": "Y6Ge2SbSe3", "space_group": "C2/m", "property": "Mössbauer parameters", "of": {"nucleus": "121Sb"}, "method": {"name": "r²SCAN+rVV10", "program": "dft", "known_error": "In our tests its isomer shifts missed 16 measured ones by 0.5 mm/s on average, and its quadrupole couplings missed 83 measured ones of various elements, three of them Sb's, by 10% in the median."}, "notes": ["The parameters are for atoms at rest. Velocities are for the γ ray of 37.13 keV. The coupling is eQVzz, for the ground level's tabulated quadrupole moment Q of −543 mb (Stone, IAEA, INDC(NDS)-0833, 2021).", "The isomer shift is against InSb, from the density at the nucleus by a straight line that is fitted to the measured shifts of 16 sites. In our tests that line put InSb itself at +0.47 mm/s, and not at zero. How well it ranks similar crystals hasn't been tested.", "Spin–orbit coupling is left out, which can move the gradients at and beside Sb. In our tests it moved some heavy elements' by next to nothing, and Bi's in Bi₂Se₃ by over half."], "caution": "Some of these results are doubtful; see the notes after them.", "values": {"sites": {"Sb": {"isomer_shift_mm_per_s": 1.6, "quadrupole_coupling_mm_per_s": -0.92, "Vzz_1e21_V_per_m2": 2.09, "asymmetry": 0.31, "Vzz_axis": "at 55° to its shortest bond (to Y)"}}}, "structure": {"cell": {"a": 18.12, "b": 4.155, "c": 8.333, "beta": 103.06}, "sites": [["Y", "4i", 0.1702, 0, 0.0992], ["Y", "4i", 0.1708, 0, 0.5759], ["Y", "4i", 0.4942, 0, 0.7406], ["Ge", "4i", 0.333, 0, 0.6656], ["Sb", "2a", 0, 0, 0], ["Se", "2c", 0, 0, 0.5], ["Se", "4i", 0.3354, 0, 0.1664]], "relaxed_in": "r²SCAN+rVV10", "starting_structure": "a calculated one from the Alexandria database"}, "ground_state": {"method": "r²SCAN+rVV10", "program": "dft", "energy_above_hull_meV_per_atom": 22, "magnetic_order": "none"}, "notes_on_the_results": {"notes": ["At Sb, a coarser mesh of k-points changes the quadrupole coupling by 0.12 mm/s.", "By Löwdin's projections, Sb's valence shell holds 1.48 s and 3.98 p electrons, of which the p orbital along the axis of Vzz holds 1.34 electrons, and the two across it 1.32 each on average. These counts move charge from anions to cations, so they compare only between sites with like neighbours, and to about 0.03 electron. In our tests an imbalance of under 0.2 electron followed the gradient poorly. In a few test crystals an s electron was worth about −19 mm/s of shift, and a p electron +1."]}, "run_times": {"this_property": ["r²SCAN+rVV10 single point with electric field gradients, 2 runs (12 atoms): 18 s (288 k-points) and 32 s (648 k-points) on 16 vCPUs (AMD EPYC).", "r²SCAN+rVV10 single point (12 atoms, 288 k-points): 40 s on 16 vCPUs (Intel Xeon).", "Together these used 24 vCPU-minutes."]}}